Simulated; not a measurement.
{"formula": "VAu5", "space_group": "Cmmm", "property": "surface energy and work function", "of": {"face": "(1 1 0)", "terminations": ["half a plane of Au, with Au at 0.64 Å and Au at 1.28 Å beneath it as cut", "half a plane of Au, with Au at 0.70 Å and V at 1.33 Å beneath it as cut"]}, "method": {"name": "r²SCAN on a slab", "program": "dft", "known_error": "In our r²SCAN tests on four faces of Fe and Ni, work functions were 0.25 to 1.0 eV too low, and Fe's mean surface energy matched measurement; other magnets' are untested."}, "notes": ["The slab was started in the crystal's magnetic order, and no other was tried at the face.", "The surface stress is rough: in our test on one face of a metal, it went from 0.8 to 1.9 N/m with the mesh and the thickness.", "The moments are sizes, for each element's outermost atoms, however deep those lie. Each is within a sphere whose radius is about 0.4 of its atom's shortest bond, so a change in that bond at the face changes the value by that alone.", "The cut leaves half of one plane on each side, and a face that ends in a whole plane can have very different values.", "The cut breaks 38.2 Au–Au (2.84 to 3.00 Å) and 15.3 V–Au (2.89 to 2.90 Å) bonds per nm², for the two new faces together.", "The slab's two sides differ, so its energy and stress are their means, and any pair of numbers is in the order of the terminations.", "The slab is bare and stoichiometric. A learned potential (PET-OMat) chose its cut and starting positions, from which r²SCAN relaxed it, with its middle held. A reconstruction may have been missed, and no other thickness was tried.", "The values leave out spin–orbit coupling.", "The remaining notes are on the crystal's structure and ground state.", "r²SCAN can give a metal moments that are too large, or that the real one lacks, and can choose the wrong order."], "values": {"mean_surface_energy_J_per_m2": 1.16, "work_function_eV": [4.86, 4.71], "mean_tensile_surface_stress_averaged_over_directions_N_per_m": 1.5, "outer_atoms_move_out_from_slab_middle_A": [{"Au": -0.34}, {"Au": -0.38}], "moment_within_spheres_of_topmost_atoms_μB": [{"V": 2.42}, {"V": 2.55}], "their_moment_within_spheres_in_the_crystal_μB": [{"V": 2.54}, {"V": 2.54}]}, "structure": {"cell": {"a": 4.17, "b": 12.298, "c": 4.03}, "sites": [["V", "2a", 0, 0, 0], ["Au", "2c", 0.5, 0, 0.5], ["Au", "4i", 0, 0.337, 0], ["Au", "4j", 0, 0.1628, 0.5]], "relaxed_in": "r²SCAN", "starting_structure": "a calculated one from the Alexandria database", "slab": {"atoms": 72, "thickness_A": 11.9, "surface_cell": {"a": 8.06, "b": 12.98, "gamma": 90.0}}}, "ground_state": {"method": "r²SCAN", "program": "dft", "energy_above_hull_meV_per_atom": 39, "magnetic_order": "antiferromagnetic"}, "notes_on_the_results": {"notes": ["Another cut of this face gives 1.17 J/m², as the mean of its two sides.", "Another cut of this face gives 1.23 J/m²."]}, "run_times": {"this_property": ["The learned potential PET-OMat, first guess at the structure, which DFT may not use (12 atoms): 7 s on 4 vCPUs (AMD EPYC).", "The learned potential PET-OMat, screening and relaxations of candidate slabs, 3 runs (at most 96 atoms): from 34 s (1 face) to 3.5 min (13 faces) on 16 vCPUs (AMD EPYC), summing to 5.2 min.", "r²SCAN relaxation in a fixed cell, 6 runs (spin-polarised, cell with vacuum): from 1.9 min (24 atoms, 49 k-points, 4 steps) to 8.5 min (72 atoms, 15 k-points, 5 steps) on 16 vCPUs, summing to 25 min.", "r²SCAN single point, 10 runs (spin-polarised): from 57 s (12 atoms, 1,100 k-points) to 9.2 min (36 atoms, 63 k-points, cell with vacuum) on 16 vCPUs, summing to 40 min.", "Together these used 19 vCPU-hours.", "These runs were for 6 cuts of its faces together."]}}